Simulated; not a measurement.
{"formula": "C8H22Al2F2N2O8P2", "space_group": "P-1", "property": "relaxed structure and formation energy", "method": {"name": "r²SCAN+rVV10", "program": "dft", "known_error": "On molecular and organic crystals with hydrogen in our tests, none with a Hubbard U, it put 14 formation energies 0.1 eV per atom below their measured enthalpies, and made volumes 5% too small, on average. Its competing phases and elements may have used any of our builds. Put on one zero, their energies agreed within 0.13 meV per atom in nine of ten, but about one magnetic run in fifty ended in another state."}, "notes": ["The hull is built from a list of measured and predicted phases of these elements, in the same method. Most of those were relaxed by a learned potential and then loosely by DFT, which in a few left the potential's cell as it was.", "The formation energy leaves out zero-point energy, which matters with so much hydrogen, and in our tests those of compounds rich in N–H bonds lay 0.06 to 0.19 eV per atom below their measured enthalpies.", "An organic compound can lie far above the hull and still keep, since its bonds change only over high barriers.", "The groups are judged by their atoms' distances, and leave out bonds to metals.", "A label such as H1 counts that element's sites, in the structure's order.", "Our list of phases has no other structure of this formula, so none was compared.", "The gap in r²SCAN+rVV10 is typically 20 to 30% too narrow, by our tests."], "values": {"formation_energy_eV_per_atom": -1.051, "energy_above_hull_meV_per_atom": 66, "cohesive_energy_eV_per_atom": 4.57, "band_gap_eV": 6.42, "gap_is_direct": false, "least_direct_gap_eV": 6.43, "density_g_per_cm3": 1.69, "volume_Å3_per_atom": 9.15, "magnetic_order": "none", "covalent_groups_of_non_metals_per_formula_unit": {"C8H22N2": 1, "PO4": 2}, "dimensions_of_bonding": 1, "is_polar": false, "nearest_neighbours_Å": {"N–H": 1.04, "H–C": 1.09, "P–O": 1.51, "Al–F": 1.66}, "neighbours": {"N": "2 H at 1.04 Å (111° apart) and 2 C at 1.48 and 1.51 Å (C–N–C 115°)", "H1": "1 N at 1.04 Å, facing 1 O at 1.77 Å (N–H···O 164°)", "H2, H3, H4, H5, H6, H7, H9, H10 and H11": "1 C at 1.09 Å", "H8": "1 N at 1.04 Å, facing 1 O at 1.75 Å (N–H···O 161°)", "Al": "1 F at 1.66 Å and 3 O at 1.75 Å [AlFO₃ tetrahedron]", "C1": "2 H at 1.09 Å (109° apart), 1 N at 1.48 Å and 1 C at 1.52 Å (N–C–C 109°)", "C2": "1 H at 1.09 Å, 1 N at 1.51 Å and 2 C at 1.51 and 1.52 Å", "C3 and C4": "3 H at 1.09 Å and 1 C at 1.51 to 1.52 Å", "P": "4 O (1 at 1.51, 1 at 1.54 and 2 at 1.55 Å)", "O1, O2 and O4": "1 P at 1.54 to 1.55 Å and 1 Al at 1.75 Å (P–O–Al 131 to 143°)", "O3": "1 P at 1.51 Å", "F": "1 Al at 1.66 Å"}, "lowest_mixture_of_other_formulas": [{"formula": "CH4", "space_group": "I-43m", "share_of_atoms": 0.38, "formation_energy_eV_per_atom": -0.258, "structure_is_from": "the Materials Project"}, {"formula": "(NH4)3Al2(PO4)3", "space_group": "C2/c", "share_of_atoms": 0.348, "formation_energy_eV_per_atom": -1.709, "structure_is_from": "the Materials Project"}, {"formula": "NH4AlF4", "space_group": "P4_2/mbc", "share_of_atoms": 0.109, "formation_energy_eV_per_atom": -2.181, "structure_is_from": "the Materials Project"}, {"formula": "C", "share_of_atoms": 0.098}, {"formula": "AlPO4", "space_group": "P3_221", "share_of_atoms": 0.065, "formation_energy_eV_per_atom": -2.888, "structure_is_from": "the Materials Project"}], "energy_above_that_mixture_meV_per_atom": 66}, "measured": ["The calculation began from the structure of COD 4319188 (Yan et al., Inorganic Chemistry, 2000, doi:10.1021/ic000879j).", "Measured: volume 9.65 Å³/atom (293 K, diffraction)."], "structure": {"cell": {"a": 4.975, "b": 9.104, "c": 10.513, "alpha": 64.81, "beta": 85.12, "gamma": 77.54}, "sites": [["N", "2i", 0.0476, 0.3635, 0.1926], ["H", "2i", 0.1058, 0.7023, 0.7986], ["H", "2i", -0.0358, 0.1468, 0.4624], ["H", "2i", 0.138, 0.5941, 0.0589], ["H", "2i", 0.1743, 0.2183, 0.5413], ["H", "2i", 0.1958, 0.5169, 0.5449], ["H", "2i", 0.2181, 0.413, 0.929], ["H", "2i", 0.2311, 0.4499, 0.3107], ["H", "2i", 0.2403, 0.2967, 0.1816], ["H", "2i", 0.2342, 0.3872, 0.7258], ["H", "2i", 0.3195, 0.1374, 0.4186], ["H", "2i", 0.3756, 0.5698, 0.6505], ["Al", "2i", 0.2938, 0.8835, 0.1769], ["C", "2i", 0.0114, 0.48, 0.9363], ["C", "2i", 0.0644, 0.3831, 0.3269], ["C", "2i", 0.1362, 0.2105, 0.4441], ["C", "2i", 0.2013, 0.5156, 0.6486], ["P", "2i", 0.2981, 0.8983, 0.8746], ["O", "2i", 0.0186, 0.0513, 0.1413], ["O", "2i", 0.3701, 0.8353, 0.032], ["O", "2i", 0.4031, 0.7628, 0.8262], ["O", "2i", 0.4202, 0.0545, 0.7903], ["F", "2i", 0.23, 0.715, 0.3131]], "relaxed_in": "r²SCAN+rVV10", "before_relaxation": {"source": "a measured one from the Crystallography Open Database", "space_group": "P-1", "cell": {"a": 5.031, "b": 9.363, "c": 10.613, "alpha": 65.95, "beta": 88.22, "gamma": 77.19}, "sites": [["N", "2i", 0.0672, 0.363, 0.188], ["H", "2i", 0.067, 0.693, 0.804], ["H", "2i", 0.07, 0.118, 0.437], ["H", "2i", 0.118, 0.587, 0.053], ["H", "2i", 0.193, 0.22, 0.518], ["H", "2i", 0.196, 0.531, 0.573], ["H", "2i", 0.207, 0.434, 0.931], ["H", "2i", 0.231, 0.444, 0.32], ["H", "2i", 0.235, 0.316, 0.173], ["H", "2i", 0.256, 0.432, 0.707], ["H", "2i", 0.32, 0.175, 0.406], ["H", "2i", 0.339, 0.613, 0.633], ["Al", "2i", 0.308, 0.8937, 0.177], ["C", "2i", 0.0035, 0.4845, 0.9356], ["C", "2i", 0.0856, 0.3771, 0.3243], ["C", "2i", 0.179, 0.2089, 0.4352], ["C", "2i", 0.1847, 0.5365, 0.6504], ["P", "2i", 0.2834, 0.8919, 0.8853], ["O", "2i", 0.0274, 0.0553, 0.1439], ["O", "2i", 0.3438, 0.8341, 0.0415], ["O", "2i", 0.391, 0.7578, 0.8417], ["O", "2i", 0.4047, 0.0384, 0.8087], ["F", "2i", 0.2834, 0.7371, 0.3187]]}}, "notes_on_the_results": {"notes": ["DFT reaches this structure both by itself and after a learned potential has taken the relaxation's first steps. No distortion of lower symmetry was looked for, except any that an order of spins or orbitals brings, so the crystal may be unstable against one.", "Its volume ends 5% smaller than in the measured structure from which it began. The calculation leaves out thermal and zero-point expansion.", "Through its 3 O and 1 F, Al shares corners with 3 P. Through its 4 O, P shares corners with 3 Al. That count leaves out N and C.", "The strongest bonds, judged by their lengths, form chains and separate C₈H₂₂N₂ groups, and the shortest contact between those is H–O at 1.75 Å. Between atoms other than H it is N–O at 2.75 Å.", "The formation energy is relative to N₂ molecules, H₂ molecules, fcc Al, graphite, black P (measured enthalpies usually start from red P or else from white P, which lies higher), O₂ molecules and F₂ molecules.", "No moments survive from a start with parallel spins.", "The band gap is indirect, from the zone-boundary point k = (0, 0, 0.5) to Γ. The least direct gap lies at Γ. Here k is in the reciprocal axes of the conventional cell."]}, "run_times": {"relaxation_and_ground_state": ["The learned potential PET-MAD, first guess at the structure, which DFT may not use (46 atoms): 17 s on 4 vCPUs (Intel Xeon).", "r²SCAN+rVV10 single point, 2 runs (46 atoms, 30 k-points, spin-polarised): 13 to 14 s each on 16 vCPUs (AMD EPYC).", "r²SCAN+rVV10 relaxation, 4 runs (46 atoms): from 12 s (24 k-points, 3 steps) to 42 s (30 k-points, 13 steps) on 16 vCPUs (AMD EPYC), summing to 1.8 min.", "r²SCAN+rVV10 single point with band energies, 2 runs (46 atoms, 30 k-points): 11 s (bands at 14 k-points) and 21 s (bands at 114 k-points) on 16 vCPUs (AMD EPYC).", "Together these used 45 vCPU-minutes."]}}